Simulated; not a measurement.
{"fragment": "AlCl", "formula": "AlCl", "covered_by": "O*, 10 in the cell, or 10.7 a nm²", "face": "NiAl(110)", "about": "Part of a network of reactions for the thermal atomic layer deposition of NiAl on itself. The slab was cut from the crystal at rev-vdW-DF2's lattice (a = 2.881 Å), and is 6.2 Å thick, with its lowest 50% of atoms held and Al and Ni outermost. In rev-vdW-DF2 it had the lowest surface energy of 8 endings of 5 low-index faces that aren't polar, each in its smallest cell, at chemical potentials midway between those of the film's equilibria with its two neighbouring solids. In rev-vdW-DF2's tests of this slab with Cl, CO and an adatom, a finer k-mesh than the energies' moved an energy of adsorption by up to 0.02 eV (1.2%), a wider cell (where the site was the same) by 0.01 eV (1.1%), and more held layers by 0.04 eV (2.9%), where the percentages are of those energies' mean size.", "method": "Plane-wave PAW DFT in our DFT code. rev-vdW-DF2 made the structures and vibrations, from starts that learned potentials proposed, and r²SCAN+rVV10, optB88-vdW and RPBE are single points on those structures. optB88-vdW is close kin to rev-vdW-DF2, so their agreement shows little. RPBE has no dispersion, so it binds large fragments too weakly, to the slab and to each other. A star marks what is adsorbed. Energies are electronic, with no zero-point energy unless they say so. PET-MAD ran with D3 dispersion. The slab is Al32Ni32, with its lowest 32 atoms held, in a cell of 0.94 nm² by 22.5 Å, with a dipole correction. Its k-mesh is 2×2 shifted for structures and 3×3 for energies, which are extrapolated from a Gaussian smearing of 0.2 eV. Each energy had a search for lower electronic states. rev-vdW-DF2's also tested for a magnet, and the other methods have spin only where it found one. In a bond or a structure the slab's atoms are marked (s) and the layer's (l), and z is from the slab's highest atom under the layer alone. Atoms count as bonded within 1.22 times the sum of their covalent radii plus 0.1 Å, and hollows of different stacking aren't told apart. Wavenumbers are with the slab held still, so by the reduced mass the stretch of a bond to one of its atoms is too low, by up to about half where that atom is much the lighter. The layer is held still too, so the stretch of a heavy atom's bond to one of its light atoms can be several times too low. The layer's copies are spectators, and whatever the equation names is added to them. Every structure has that same count, which stay whole on the slab but are arranged anew, and its energy is taken against the layer alone, as its own search arranged it, which needn't be the lowest way. What is added can squeeze the spectators into the rest of a small cell, which can cost more than on a wide face at this coverage. Only a metal atom that is added, bare or in a complex, may bond to spectators, and not if one of its ligands is their like. Any other bond to one counts as another species, and so as another step. Whether such a layer would form, or last at a process's temperature, isn't tested here.", "the_layer_alone_in_rev-vdW-DF2": {"copies_by_their_bonds": {"O to 2 Al and 1 Ni": 8, "O to 2 Al": 2}, "it_rebuilds_the_face": "It moves atoms of the slab by up to about 1.0 Å."}, "known_errors": ["Against 9 binding energies of H, O and small molecules on Ru, Rh and Ir, derived from measurements, the mean absolute error was 0.33 eV (29% of the mean size) in rev-vdW-DF2, 0.49 (43%) in r²SCAN+rVV10, 0.33 (29%) in optB88-vdW and 0.29 (25%) in RPBE. In rev-vdW-DF2, all of them were too strong. RPBE's error is mostly that of NH₃ and two alkanes, which it binds too weakly or not at all. In rev-vdW-DF2, 7 differences between them of over 0.2 eV (0.61 on average) were 25% off, and 100% had the right sign. So rev-vdW-DF2 missed our pass mark (0.2 eV and 25%, with differences under 50% off and 85% right in sign). Trends between faces are barely tested. No measured case had a halogen, a precursor or a large ligand, or was on Mo or a compound.", "In all 26 whole reactions that were checked against tabulated enthalpies (of metal halides, carbonyls and RuO₄), all four methods put the way from the gaseous precursor to the film too far uphill, by a mean 1.6 to 1.9 eV a molecule (47% to 57% of the mean size). Their spread doesn't show this error, and how it's shared among the steps is unknown.", "That check is of clean faces. Among spectators only two values were checked, water's binding among O on Ru and CO's barrier to burning among O on Rh (with 0.44 of a layer, against the measured 0.5), and the mean absolute error was 0.18 eV (20% of the mean size) in rev-vdW-DF2, 0.33 (37%) in r²SCAN+rVV10, 0.18 (21%) in optB88-vdW and 0.27 (30%) in RPBE. These are too few for a pass.", "A lower arrangement may exist. A fragment that is no step's reactant has seldom had such a start.", "Of 161 random states and tops on covered faces, a search twice as long from another seed found one lower by over 0.1 eV for 29 (18%), by 1.12 eV at most, and only a higher one for 25. It found one for 1 of the 2 that had none.", "In 14 random cases with no spin in the narrower cells, VASP's r²SCAN+rVV10 gave the saddles' heights over their two ends within 0.008 eV of this program's on average (1.0% of their mean size), and 0.04 eV at worst."], "search": "The learned potential PET-MAD relaxed 56 starts, and then 32 changes to the lowest. Another learned potential relaxed the lowest again. DFT relaxed 2 of the proposed structures.", "reaction": "AlCl(g) → AlCl*", "its_energy_eV": {"covered": {"rev-vdW-DF2": -4.01, "r²SCAN+rVV10": -4.74, "optB88-vdW": -3.77, "RPBE": -3.36, "range": "1.38 eV, 35% of their mean size (0.97 eV without RPBE)", "signs": "agree"}, "clean": {"rev-vdW-DF2": -2.33, "r²SCAN+rVV10": -2.87, "optB88-vdW": -2.26, "RPBE": -2.01}}, "rise_from_the_clean_face_eV": {"rev-vdW-DF2": -1.68, "r²SCAN+rVV10": -1.87, "optB88-vdW": -1.51, "RPBE": -1.35, "range": "0.52 eV, 32% of their mean size (0.36 eV without RPBE)", "signs": "agree"}, "in_rev-vdW-DF2": {"bonded": "Al to 2 Al and 2 Ni; Al to a spectator's O (×4)", "bonded_on_the_clean_face": "Al to 2 Al and 2 Ni", "bonds_to_the_slab_Å": {"Al1–Ni(s)": [2.69, 2.69], "Al1–Al(s)": [2.86, 2.86]}, "own_bonds_Å": {"Al1–Cl2": 2.09}, "bader_charge_e": 1.7, "bader_charges_e": {"Al1": 2.49, "Cl2": -0.79}, "work_function_eV": {"the_layer_alone": 5.43, "with_it": 5.88}, "wavenumbers_cm-1": "78 79 210 285 325 566", "to_the_nearest_spectators_Å": ["Al1–O(l) 1.97", "Al1–O(l) 1.97", "Al1–O(l) 1.97", "Al1–O(l) 1.97"], "structure_Å": "Al1 0.00 0.00 1.01; Cl2 0.00 0.00 3.11; Al(s) -1.94 1.37 -0.58; Al(s) 1.94 -1.37 -0.58; Ni(s) 0.81 1.15 -1.28; Ni(s) -0.81 -1.15 -1.28; O(l) -1.82 -0.25 0.31; O(l) -0.38 1.80 0.31; O(l) 1.82 0.24 0.31; O(l) 0.38 -1.80 0.31"}, "run_times": ["a search for a fragment's layers with the learned potential PET-MAD (80 atoms): 1,300 s on 16 vCPUs (AMD EPYC).", "anneals by molecular dynamics, and relaxations with a learned potential, and not DFT (74 atoms): 142 s on one shared H100.", "relaxations with a learned potential, and not DFT, 2 runs (74 to 76 atoms): 1 to 2 s each on one shared H100.", "rev-vdW-DF2 relaxation of a slab in our DFT code, 7 runs (74 to 76 atoms): 39 to 62 s each on 16 vCPUs (AMD EPYC, Intel Xeon).", "rev-vdW-DF2 single point on a slab in our DFT code, with a search for lower electronic states, 3 runs (74 to 76 atoms): 23 to 265 s each on 16 vCPUs (AMD EPYC, Intel Xeon).", "a search for a fragment's poses with the learned potential PET-MAD (66 atoms): 105 s on 16 vCPUs (AMD EPYC).", "a search for a fragment's poses among spectators with the learned potential PET-MAD (76 atoms): 229 s on 16 vCPUs (AMD EPYC).", "r²SCAN+rVV10 single point on a slab in our DFT code, with a search for lower electronic states, 2 runs (74 to 76 atoms): 91 to 123 s each on 16 vCPUs (AMD EPYC, Intel Xeon).", "optB88-vdW single point on a slab in our DFT code, with a search for lower electronic states, 2 runs (74 to 76 atoms): 22 to 56 s each on 16 vCPUs (AMD EPYC, Intel Xeon).", "RPBE single point on a slab in our DFT code, with a search for lower electronic states, 2 runs (74 to 76 atoms): 21 to 34 s each on 16 vCPUs (AMD EPYC, Intel Xeon).", "rev-vdW-DF2 force constants of an adsorbate by finite differences in our DFT code (76 atoms): 210 s on 16 vCPUs (Intel Xeon)."]}